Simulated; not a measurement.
{"formula": "AuGaBrCl3", "space_group": "P1", "property": "refractive index and optical absorption", "method": {"name": "r²SCAN+rVV10 by independent particles, moved to HSE06's gap, without excitons, local fields, phonons or spin–orbit coupling", "program": "dft", "known_error": "In our tests on 54 crystals with direct gaps over 1.2 eV, it missed the refractive index measured below the gap by 3% on average, while Abbe numbers were about a quarter too high, and absorption near the edge was often only half the measured."}, "notes": ["Local fields would lower the index and the absorption most for light polarised perpendicular to its chains. If p, d or f levels of Au form a band edge, spin–orbit coupling mixes them, which can brighten a weak or forbidden transition, though not one that parity forbids, and can shrink the spread between polarisations.", "The onsets share the error of HSE06's gap. In our tests on 31 oxides and halides of Zn, Cd, Ga, In, Ge, Sn or Sb, HSE06's gap was nearly always narrower than the measured one, by 0.55 eV on average.", "Coordinates of k are in the reciprocal axes of the conventional cell.", "The remaining notes are on the crystal's structure and ground state.", "In our tests on compounds of Rh, Ir, Pd, Pt or Au with oxygen or a halogen, the gap in r²SCAN+rVV10 was typically 30 to 50% narrower than HSE06's, which may itself be too wide.", "With spin–orbit coupling a gap in r²SCAN+rVV10 is usually too narrow, so it needn't be nearer the real one than the gap without."], "caution": "Some of these results are doubtful; see the notes after them.", "structure": {"cell": {"a": 5.142, "b": 6.087, "c": 6.602, "alpha": 114.64, "beta": 110.67, "gamma": 94.09}, "sites": [["Au", "1a", 0, 0, 0], ["Ga", "1a", 0.1434, 0.6527, 0.3009], ["Br", "1a", 0.725, 0.3084, 0.0101], ["Cl", "1a", 0.0245, 0.975, 0.5081], ["Cl", "1a", 0.2831, 0.7264, 0.0401], ["Cl", "1a", 0.4669, 0.538, 0.5163]], "relaxed_in": "r²SCAN+rVV10", "starting_structure": "a calculated one from the Open Quantum Materials Database"}, "values": {"refractive_index_at_long_wavelengths": 1.85, "electronic_permittivity": 3.41, "refractive_index_at_589_nm": 1.89, "refractive_index_at_589_nm_by_polarisation": {"at 38° from c": 1.81, "at 54° from c": 1.87, "at 31° from b": 1.98}, "birefringence_at_long_wavelengths": 0.156, "birefringence_at_589_nm": 0.164, "abbe_number": 32, "onset_of_direct_absorption_at_1_per_μm_eV": 4.72, "onset_above_band_gap_eV": 1.02, "onset_of_direct_absorption_at_10_per_μm_eV": 5.53, "direct_absorption_at_589_nm_per_μm": 0, "efficiency_of_an_ideal_solar_cell_0.5_μm_thick_by_direct_absorption_percent": 0.0}, "ground_state": {"method": "r²SCAN+rVV10", "program": "dft", "energy_above_hull_meV_per_atom": 61, "magnetic_order": "none"}, "notes_on_the_results": {"notes": ["Every transition is moved up by 0.99 eV, which makes the least direct gap 4.71 eV, as in HSE06. The band gap in HSE06 is 3.71 eV, and without phonons nothing is absorbed between the two.", "The transition across r²SCAN+rVV10's least direct gap, at a point near k = (0.1, 0.12, −0.29), is weak: its Kane energy 2|p|²/m is 0.48 eV, as a mean over polarisations. The first transition at that point whose mean Kane energy is 1 eV or more lies 2.06 eV higher.", "Some polarisation reaches 1 per μm at 4.71 eV, and at 4.79 eV all of them do, a spread of 0.09 eV. The first polarisation lies at 10° from c and the last at 34° from b, 88° apart.", "Up to 12 eV, the mean ε₂, smoothed by 0.1 eV, has peaks of 1.9 at 5.8 eV, 5.3 at 8.1 eV and 5.5 at 8.9 eV.", "Spin–orbit coupling, which is left out, narrows the least direct gap by 0.21 eV, and may move the onsets by as much.", "The remaining notes are on the crystal's structure and ground state.", "The crystal's relaxation moved far from the starting structure."]}, "run_times": {"this_property": ["HSE06 single point with band energies (6 atoms, 64 k-points, bands at 3 k-points): 33 s on 16 vCPUs (Intel Xeon).", "r²SCAN+rVV10 single point with independent-particle optics (6 atoms, 112 k-points, 61 bands, k·p interpolation between the k-points): 96 s on 4 vCPUs (Intel Xeon).", "r²SCAN+rVV10 single point with independent-particle optics (6 atoms, 112 k-points, 1 k-point for the optics, 16 empty bands): 76 s on 4 vCPUs (Intel Xeon).", "Together these used 20 vCPU-minutes."]}}